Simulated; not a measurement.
{"formula": "FeTi4S8", "space_group": "C2/m", "property": "electric field gradients and quadrupole couplings", "method": {"name": "r²SCAN", "program": "dft", "known_error": "In our tests on 74 crystals, none a known magnet or with a U, 83 quadrupole couplings lay typically 10% from the measured ones, but small ones can be far off, and in four salts with nearly degenerate d orbitals Fe's Mössbauer splittings were mostly 1.6 to 3 times too large."}, "notes": ["The gradients are for atoms at rest. Vzz is the tensor's principal value of largest size. A coupling is the size of eQVzz/h, for the isotope's tabulated quadrupole moment Q (Stone, IAEA, INDC(NDS)-0833, 2021). A site's number counts its element's sites in the structure's order.", "The gradients are those of the magnetic state, whose order, uneven filling of the orbitals or slight distortion can give a site a gradient or an asymmetry that the structure's symmetry forbids. Where it makes a site's atoms differ, the largest is given. An NQR line leaves out the hyperfine field of that order, which would split it.", "The remaining notes are on the crystal's structure and ground state.", "Without a U, r²SCAN can turn an insulating sulfide or selenide with moments into a metal, as r²SCAN did GaV₄S₈ in our tests, though most such metals had no gap in HSE06 either.", "r²SCAN can give a metal moments that are too large, or that the real one lacks, and can choose the wrong order."], "caution": "Some of these results are doubtful; see the notes after them.", "values": {"sites": {"Fe": {"Vzz_1e21_V_per_m2": 5.75, "asymmetry": 0.76}, "Ti1": {"Vzz_1e21_V_per_m2": -2.12, "asymmetry": 0.48, "Vzz_axis": "at 47° to its shortest bond (to S)", "isotope": "49Ti", "quadrupole_coupling_size_MHz": 12.7, "highest_NQR_line_MHz": 2.65}, "Ti2": {"Vzz_1e21_V_per_m2": -3.16, "asymmetry": 0.14, "Vzz_axis": "at 40° to its shortest bond (to S)", "isotope": "49Ti", "quadrupole_coupling_size_MHz": 18.9, "highest_NQR_line_MHz": 4.04}, "S1": {"Vzz_1e21_V_per_m2": 2.68, "asymmetry": 0.21, "isotope": "33S", "quadrupole_coupling_size_MHz": 4.49, "highest_NQR_line_MHz": 2.26}, "S2": {"Vzz_1e21_V_per_m2": -1.27, "asymmetry": 0.12, "isotope": "33S", "quadrupole_coupling_size_MHz": 2.14, "highest_NQR_line_MHz": 1.07}, "S3": {"Vzz_1e21_V_per_m2": 2.54, "asymmetry": 0.14, "isotope": "33S", "quadrupole_coupling_size_MHz": 4.26, "highest_NQR_line_MHz": 2.14}}}, "structure": {"cell": {"a": 11.511, "b": 6.866, "c": 8.222, "beta": 133.82}, "sites": [["Fe", "2a", 0, 0, 0], ["Ti", "4h", 0, 0.2598, 0.5], ["Ti", "4i", 0.2551, 0, 0.0063], ["S", "4i", 0.0356, 0, 0.3311], ["S", "4i", 0.4589, 0, 0.6674], ["S", "8j", 0.209, 0.2482, 0.1684]], "relaxed_in": "r²SCAN", "starting_structure": "a calculated one from the Materials Project"}, "ground_state": {"method": "r²SCAN", "program": "dft", "energy_above_hull_meV_per_atom": 0, "magnetic_order": "ferromagnetic"}, "notes_on_the_results": {"notes": ["At Fe, S1, S2 and S3, a coarser mesh of k-points may change the gradient by up to a quarter, or by 0.04 × 10²¹ V/m² where it is small."]}, "run_times": {"this_property": ["r²SCAN single point with electric field gradients, 2 runs (13 atoms, spin-polarised): 31 s (360 k-points) and 66 s (864 k-points) on 16 vCPUs (AMD EPYC)."]}}